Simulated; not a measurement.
{"formula": "SrSiF6", "space_group": "R-3m", "property": "dielectric response", "method": {"name": "r²SCAN perturbation theory, at 0 K", "program": "dft", "known_error": "In our tests against measurements, in r²SCAN, electronic permittivities of main-group and closed-shell compounds were typically 4% too high (65 crystals), and static ones under 20 were 4% off (85, mostly measured at room temperature)."}, "notes": ["The indices and the reflectance, at normal incidence, hold well below the gap and above the vibrations, and the polarisability is by Clausius and Mossotti's relation. A single permittivity is a mean over directions, and the single index and the reflectance follow from the mean electronic permittivity. The principal indices are listed lowest first, and the birefringence is their spread.", "Tensors have x along a and y in the plane of a and b, and a Born tensor is that of the atom at its site's listed position, with a row for each direction of the field.", "The listed frequencies are harmonic, at Γ and transverse, with each degenerate set given once, and a negative one is imaginary. Stability away from Γ wasn't calculated.", "The remaining notes are on the crystal's structure and ground state.", "The gap of a halide in r²SCAN is typically 25 to 35% too narrow, by our tests."], "caution": "Some of these results are doubtful; see the notes after them.", "structure": {"cell": {"a": 6.968, "c": 6.643}, "sites": [["Sr", "3a", 0, 0, 0], ["Si", "3b", 0, 0, 0.5], ["F", "18h", 0.1129, 0.8871, 0.651]], "relaxed_in": "r²SCAN", "starting_structure": "a calculated one, made by putting other elements into a structure from the Materials Project or the Crystallography Open Database and relaxing it with the learned potential PET-OMat"}, "values": {"static_permittivity": 8.5, "electronic_permittivity": 2.12, "ionic_permittivity": 6.38, "refractive_index": 1.46, "principal_refractive_indices": [1.448, 1.448, 1.471], "birefringence": 0.023, "reflectance_below_the_gap": 0.034, "electronic_polarisability_Å3_per_formula_unit": 6.04, "static_permittivity_tensor": [[9.05, 0, 0], [0, 9.05, 0], [0, 0, 7.41]], "electronic_permittivity_tensor": [[2.1, 0, 0], [0, 2.1, 0], [0, 0, 2.16]], "born_charges_e": [{"site": "Sr", "mean": 2.54, "tensor": [[2.51, 0, 0], [0, 2.51, 0], [0, 0, 2.59]]}, {"site": "Si", "mean": 3.53, "tensor": [[3.44, 0, 0], [0, 3.44, 0], [0, 0, 3.71]]}, {"site": "F", "mean": -1.01, "tensor": [[-1.14, 0.26, -0.18], [0.26, -0.84, 0.1], [-0.18, 0.11, -1.05]]}], "infrared_active_frequencies_cm-1": [108, 154, 293, 454, 502, 708, 727], "permittivity_that_each_adds": [4.05, 1.47, 0.0, 0.13, 0.06, 0.44, 0.21], "other_optical_frequencies_cm-1": [-15, 148, 307, 406, 412, 501, 679], "highest_polar_longitudinal_frequency_cm-1": 840}, "ground_state": {"method": "r²SCAN", "program": "dft", "energy_above_hull_meV_per_atom": 0, "magnetic_order": "none"}, "notes_on_the_results": {"notes": ["Of the 6.38 that the ions add to the mean permittivity, 4.05 comes from the vibration at 108 cm⁻¹ (kinetic energy 62% Sr and 32% F) and 1.47 from that at 154 cm⁻¹ (61% Sr and 36% F).", "The lowest optical vibration's kinetic energy is 100% F, and the highest one's 63% Si and 36% F.", "The lowest frequency is too near zero to tell whether the crystal would distort, since for such a vibration a real one under 29 cm⁻¹ can't be told from an imaginary one.", "The structure's symmetry forbids piezoelectricity.", "The remaining notes are on the crystal's structure and ground state.", "Learned potentials relaxed some other structures of this formula and put them higher, and DFT didn't calculate them, so one may still be lower."]}, "run_times": {"this_property": ["r²SCAN DFPT Γ-point phonons, permittivity and Born charges with their ground state (8 atoms, 5×5×5 k-mesh, further k-points of its own for the field's response): 11 s on 16 vCPUs (AMD EPYC)."]}}